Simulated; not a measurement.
{"formula": "Ca6AuIn3", "space_group": "P2_1/m", "property": "electric field gradients and quadrupole couplings", "method": {"name": "r²SCAN", "program": "dft", "known_error": "These runs use's own PAW data, which differ from the ground state's."}, "notes": ["The gradients are for atoms at rest. Vzz is the tensor's principal value of largest size. A coupling is the size of eQVzz/h, for the isotope's tabulated quadrupole moment Q (Stone, IAEA, INDC(NDS)-0833, 2021). A site's number counts its element's sites in the structure's order.", "Spin–orbit coupling is left out, which can move the gradients at and beside Au and In. In our tests it moved some heavy elements' by next to nothing, and Bi's in Bi₂Se₃ by over half."], "caution": "Some of these results are doubtful; see the notes after them.", "structure": {"cell": {"a": 9.43, "b": 5.367, "c": 12.411, "beta": 111.77}, "sites": [["Ca", "2e", 0.0211, 0.25, 0.4198], ["Ca", "2e", 0.2653, 0.25, 0.0006], ["Ca", "2e", 0.3665, 0.25, 0.3596], ["Ca", "2e", 0.3797, 0.25, 0.649], ["Ca", "2e", 0.6523, 0.25, 0.1688], ["Ca", "2e", 0.8237, 0.25, 0.8429], ["Au", "2e", 0.5442, 0.25, 0.9056], ["In", "2e", 0.0762, 0.25, 0.7221], ["In", "2e", 0.7361, 0.25, 0.5265], ["In", "2e", 0.9794, 0.25, 0.1354]], "relaxed_in": "r²SCAN", "starting_structure": "a calculated one from the Alexandria database"}, "values": {"sites": {"Ca1": {"Vzz_1e21_V_per_m2": 0.5, "asymmetry": 0.52, "isotope": "43Ca", "quadrupole_coupling_size_MHz": 0.489, "highest_NQR_line_MHz": 0.102}, "Ca2": {"Vzz_1e21_V_per_m2": 0.71, "asymmetry": 0.14, "isotope": "43Ca", "quadrupole_coupling_size_MHz": 0.701, "highest_NQR_line_MHz": 0.15}, "Ca3": {"Vzz_1e21_V_per_m2": 0.09, "asymmetry": 0.9, "isotope": "43Ca", "quadrupole_coupling_size_MHz": 0.088, "highest_NQR_line_MHz": 0.017}, "Ca4": {"Vzz_1e21_V_per_m2": -1.69, "asymmetry": 0.29, "isotope": "43Ca", "quadrupole_coupling_size_MHz": 1.67, "highest_NQR_line_MHz": 0.354}, "Ca5": {"Vzz_1e21_V_per_m2": -0.64, "asymmetry": 0.85, "isotope": "43Ca", "quadrupole_coupling_size_MHz": 0.633, "highest_NQR_line_MHz": 0.125}, "Ca6": {"Vzz_1e21_V_per_m2": -2.03, "asymmetry": 0.16, "isotope": "43Ca", "quadrupole_coupling_size_MHz": 2.0, "highest_NQR_line_MHz": 0.428}, "Au": {"Vzz_1e21_V_per_m2": 12.1, "asymmetry": 0.23, "Vzz_axis": "at 36° to its shortest bond (to Ca)", "isotope": "197Au", "quadrupole_coupling_size_MHz": 160, "highest_NQR_line_MHz": 80.9}, "In1": {"Vzz_1e21_V_per_m2": -5.75, "asymmetry": 0.21, "isotope": "115In", "quadrupole_coupling_size_MHz": 107, "highest_NQR_line_MHz": 17.8}, "In2": {"Vzz_1e21_V_per_m2": -13.1, "asymmetry": 0.41, "isotope": "115In", "quadrupole_coupling_size_MHz": 244, "highest_NQR_line_MHz": 40.1}, "In3": {"Vzz_1e21_V_per_m2": -8.7, "asymmetry": 0.51, "isotope": "115In", "quadrupole_coupling_size_MHz": 162, "highest_NQR_line_MHz": 26.5}}}, "ground_state": {"method": "r²SCAN", "program": "dft", "energy_above_hull_meV_per_atom": 38, "magnetic_order": "none"}, "notes_on_the_results": {"notes": ["By Löwdin's projections in the DFT code, Au's d orbitals hold 9.67 electrons, and dxy + dx²−y² − (dxz + dyz)/2 − dz² is −0.01, with z along the axis of Vzz. These counts move charge from anions to cations, so they compare only between sites with like neighbours, and to about 0.03 electron. A positive imbalance makes Vzz more positive, but uneven p orbitals, which aren't counted, often outweigh it.", "The gradient at Au is less sure than the known error says. Those of linear gold(I) were 11 to 38% too small, and those of square-planar gold(III) up to 1.9 mm/s off, most of all where the measured one is near zero.", "At Ca1, Ca2, Ca3, Ca4, Ca5, Ca6, In1, In2 and In3, a coarser mesh of k-points may change the gradient by up to a quarter, or by 0.04 × 10²¹ V/m² where it is small.", "Where the asymmetry is near 1, Vzz's sign and axis say little."]}, "run_times": {"this_property": ["r²SCAN single point with electric field gradients (20 atoms, 324 k-points): 1.9 min on 16 vCPUs (Intel Xeon).", "r²SCAN single point with electric field gradients on a coarser k-mesh as a check (20 atoms, 160 k-points): 3.3 min on 4 vCPUs (Intel Xeon).", "r²SCAN single point (20 atoms, 160 k-points): 39 s on 16 vCPUs (Intel Xeon).", "Together these used 54 vCPU-minutes."]}}